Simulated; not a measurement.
{"series": "Capture at the levels of O_F in fluorite CaF₂", "what_changes": "the charge", "about": "These values are gathered from the members' own records, and the series may have further members that aren't given here. A pair of members is compared in the methods that have both. The methods disagree on it if two put it in opposite orders, each by more than any stated margin, and it's otherwise too close to tell if one is within that margin. Signs are counted likewise. A percentage is null where the mean size is within the margin. Agreement between methods doesn't show that they're right.", "quantities": [{"quantity": "the level above the valence band, in eV", "methods_and_checks": ["DFT, in supercells of 120 to 224 sites, with the screened hybrid HSE06, r²SCAN with 1/ε∞ of exact exchange (DD-r²SCAN), the middle-range hybrid HISS and plain r²SCAN. Each has its own band edges and its own curves, along the line between the two charges' minima. A small v is a vacancy. HSE06's levels passed their lab check, missing 55 measured ones, mostly in Si, Ge and GaN, by 0.13 eV on average (10% of the gap), while HISS's and r²SCAN's failed it. HSE06's differences within a host missed by 0.14 eV, nearly their own mean size, its only three in oxides were about 0.4 eV too shallow, and no gate oxide or silicon nitride was checked."], "members": [{"member": "(+2/+1)", "note": "It's outside the gap in r²SCAN.", "HSE06": 0.89, "r²SCAN": -0.06}, {"member": "(+1/0)", "note": "Its own record has further notes.", "HSE06": 2.19, "DD-r²SCAN": 3.96, "HISS": 2.75, "r²SCAN": 0.96}, {"member": "(0/-1)", "HSE06": 4.2, "DD-r²SCAN": 6.87, "HISS": 5.19, "r²SCAN": 3.07}], "agreement": {"margin": 0.03, "all methods": {"on_each_pair's_order": {"agree": 3, "disagree": 0}}, "r²SCAN against HSE06": {"on_each_pair's_order": {"agree": 3, "disagree": 0}, "mean_difference": -1.1, "mean_absolute_difference_as_percent_of_the_mean_size": 45.5, "mean_absolute_difference_in_changes_between_members_as_percent_of_their_mean_size": 8.5}, "DD-r²SCAN against HSE06": {"on_each_member's_sign": {"disagree": 0}, "on_each_pair's_order": {"disagree": 0}, "mean_difference": 2.22, "mean_absolute_difference_as_percent_of_the_mean_size": 69.5, "mean_absolute_difference_in_changes_between_members_as_percent_of_their_mean_size": 44.8}, "HISS against HSE06": {"on_each_member's_sign": {"disagree": 0}, "on_each_pair's_order": {"disagree": 0}, "mean_difference": 0.775, "mean_absolute_difference_as_percent_of_the_mean_size": 24.3, "mean_absolute_difference_in_changes_between_members_as_percent_of_their_mean_size": 21.4}}}, {"quantity": "the mean of the two charges' relaxation energies, in eV", "methods_and_checks": ["DFT, in supercells of 120 to 224 sites, with the screened hybrid HSE06, r²SCAN with 1/ε∞ of exact exchange (DD-r²SCAN), the middle-range hybrid HISS and plain r²SCAN. Each has its own band edges and its own curves, along the line between the two charges' minima. A small v is a vacancy. These missed their lab check: 20 in HSE06, mostly in GaN, were too large by 0.17 eV on average (53% of their mean), as an offset and not a factor, though changes within a host were good to 28%."], "members": [{"member": "(+2/+1)", "note": "HSE06's and r²SCAN's rest on an extended curve.", "HSE06": 2.25}, {"member": "(+1/0)", "note": "Its own record has further notes. In r²SCAN the relaxation energy of O_F(+1) is from a calculated point that the curves leave out, where the carrier has partly spread.", "HSE06": 4.49, "DD-r²SCAN": 5.22, "HISS": 4.99}, {"member": "(0/-1)", "note": "HSE06's and DD-r²SCAN's rest on an extended curve.", "HSE06": 1.99, "DD-r²SCAN": 2.05, "HISS": 2.02, "r²SCAN": 1.9}]}, {"quantity": "the classical barrier to capturing a hole, in eV, where the level is in the gap and the curves give one under 2.5", "methods_and_checks": ["DFT, in supercells of 120 to 224 sites, with the screened hybrid HSE06, r²SCAN with 1/ε∞ of exact exchange (DD-r²SCAN), the middle-range hybrid HISS and plain r²SCAN. Each has its own band edges and its own curves, along the line between the two charges' minima. A small v is a vacancy. These missed their lab check: half of 16 in HSE06 were 0.12 to 2.3 eV where the measured activation energy is under 0.09, so a high one doesn't show that the real capture is slow."], "members": [{"member": "(+2/+1)"}, {"member": "(+1/0)", "note": "Its own record has further notes. DD-r²SCAN's and HISS's rest on an extended curve.", "DD-r²SCAN": 0.04}, {"member": "(0/-1)", "note": "HSE06's, HISS's and r²SCAN's rest on an extended curve."}]}]}